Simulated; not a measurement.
{"formula": "Mn3Sn", "space_group": "P6_3/mmc", "property": "sound speeds, the Debye temperature, and rough estimates of the thermal conductivity", "method": {"name": "Christoffel's equation for sound, starting from the crystal as relaxed in OFR2", "program": "VASP 6.6.1", "in_general": "The elastic constants, from strained cells in the ground state's own method, give the speeds and the Debye temperature. Cahill's model gives the conductivity of a glass, and Slack's formula a rough one for the crystal, with no scattering calculated and the anharmonicity guessed from Poisson's ratio. In our test on 51 measured crystals, with r²SCAN's elastic constants, Slack's was typically off by a factor of 2.6, either way. The ground state's own program gives the stresses. Our own scripts fit the elastic constants to them, and apply the published formulas.", "caveats": ["Real crystals have a little extra Mn on the Sn sites. This is the ideal Mn₃Sn."]}, "structure": {"cell": {"a": 5.392, "c": 4.279}, "sites": [["Mn", "6h", 0.8491, 0.6982, 0.25], ["Sn", "2c", "1/3", "2/3", 0.25]], "relaxed_in": "OFR2", "starting_structure": "a measured one from the Crystallography Open Database"}, "values": {"longitudinal_sound_speed_of_a_polycrystal_in_km/s": null, "shear_sound_speed_of_a_polycrystal_in_km/s": null, "Debye_mean_of_the_sound_speeds_in_km/s": null, "highest_sound_speed_in_any_direction_in_km/s": null, "lowest_sound_speed_in_any_direction_in_km/s": null, "acoustic_impedance_of_a_polycrystal_in_MRayl": null, "Debye_temperature_from_the_elastic_constants_in_K": null, "least_lattice_thermal_conductivity_at_300_K_by_Cahill's_model_in_W/(m_K)": null, "lattice_thermal_conductivity_at_300_K_by_Slack's_formula_in_W/(m_K)": null}, "notes_on_the_results": {"notes": ["Sound, from the elastic constants by VASP's OFR2: not settled. This state's structure is not its own minimum, so it has no elastic constants."]}, "run_times": {"this_calculation": ["VASP, OFR2 single point (8 atoms, 80 k-points, spin-polarised, light settings): 3.0 min on 4 vCPUs (AMD EPYC).", "VASP, OFR2 single point (8 atoms, 576 k-points, spin-polarised): 19 min on 16 vCPUs (Intel Xeon).", "The learned potential PET-OMat, finite-difference Hessian to precondition DFT's relaxation, 2 runs (8 atoms): 8 to 14 s each on 4 vCPUs.", "VASP, OFR2 relaxation, 2 runs (8 atoms, spin-polarised): 58 min (252 k-points, 6 steps) and 6.2 h (576 k-points, 12 steps) on 16 vCPUs (AMD EPYC).", "VASP, OFR2 relaxation, with its SCF unconverged (8 atoms, 576 k-points, spin-polarised): 7.9 h on 16 vCPUs (AMD EPYC).", "VASP, check of an input that wasn't run, unfinished: 2 s on 16 vCPUs (AMD EPYC).", "Together these used 246 vCPU-hours."]}}